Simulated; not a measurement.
{"property": "core-level binding energies and their shifts (XPS)", "surface": "bare Ru(0001)", "species": "PCl3 (phosphorus trichloride), adsorbed whole. Its P is bonded to 1 Ru of the surface; 2 of its Cl are each bonded to 1 Ru of the surface.", "structure_from": "r²SCAN+rVV10 in our DFT code relaxed it, after a search with a learned potential. It's the lowest structure found in which the adsorbate stays whole, but the search also met a lower product of a reaction. In that functional it lies at -2.59 eV from the clean slab and the free adsorbate.", "series": ["Core levels after adsorption of the compounds MCl3 on bare Ru(0001), changing the central atom M", "Core levels after adsorption of PCl3 on the close-packed faces of bare metals, changing the metal", "Core levels after adsorption of PCl3 on the metals, nitrides and oxides that meet in selective deposition, changing the surface", "Core levels after adsorption of PCl3 on Ru(0001), changing how the surface is ended"], "slab": "The slab was cut from the bulk crystal, with 4 atomic layers. The lowest 2 are held at the bulk's places. Here its cell has 64 Ru, P and 3 Cl in all, on 1.01 nm², which makes 0.99 of the added species per nm².", "definition": "A binding energy is the energy that takes one electron out of that atom's core shell, with the other electrons relaxed and the nuclei held, as in the main line of an X-ray photoelectron spectrum (XPS). It counts from the Fermi level. For a shift from a gas, the clean face's work function is added. A shift is this line less the other, so that a positive one is a higher binding energy. Its initial-state part is the change in the depth of the shell's Kohn–Sham level without a hole, and its final-state part is the rest, which is negative where the hole is better screened. Satellites, multiplets and vibrations are left out.", "method": "Plane-wave PAW DFT in VASP 6.6.1, in r²SCAN, RPBE and PBEsol, all on that one structure, with a cutoff of 450 eV, real-space projectors, Gaussian smearing of 0.15 eV, a shifted 3×3 mesh, and the Coulomb kernel cut off across the vacuum. The PAW files are Ru, P_GW and Cl_GW. Each energy is the difference of two self-consistent total energies, with and without the hole (ΔSCF). The hole is spherical and has no spin, and the rest of the core is frozen. The runs have no spin. The electron goes to the Fermi level. Our own classical correction, for a charge and its mirror image with the calculated dipole, takes out the repulsion of the hole's periodic images. Charges are Bader's, from critic2, and count the hole's own. They're only a rough guide to a shift, since a hole makes its atom's basin swell, and the border between two atoms of one element moves easily. So a species' gain of Bader electrons overstates what the hole draws from the slab, most of all where its atom is bonded to the surface. A bond here is a distance within about 0.4 Å of the sum of two covalent radii.", "scale": "The calculation gives only differences, so each functional is made to match one measured line of each element, which no shift depends on: P 2p3/2 at 137.04 eV in PH3 gas (our estimate from the 136.87 eV of Perry et al., 1974, on a later calibration); Cl 2p3/2 at 207.39 eV in HCl gas (as given by Beach, 1985); Ru 3d5/2 at 280 eV from the Fermi level in ruthenium (as given by the X-Ray Data Booklet).", "known_errors": "Our lab check was on faces of metals, clean and with atoms or small molecules. r²SCAN missed 19 measured shifts of the substrate's own top atoms by 0.07 eV on average, or 20% of their mean size (RPBE by 0.06 eV and PBEsol by 0.06 eV), and by 0.1 at most, and had the right sign in 15 of the 15 of 0.2 eV or more. It missed 34 binding energies by 0.20 eV on average, or 0.05% (RPBE by 0.26 eV and PBEsol by 0.27 eV), and by 0.7 at most. In a change of those from one species or surface to another it missed by 0.29 eV, or 23% of the changes' mean size. That met our own marks. It had no case like this one, with such a species on this sort of substrate, so these values' errors may be larger. On the molecules by which we chose the PAW files, r²SCAN's shifts differed on average from those of all-electron PySCF, whose whole core relaxes, by 0.25 eV for P (7%; 6 molecules; 0.10 eV in the final-state part alone), 0.09 eV for Cl (3%; 7 molecules; 0.03 eV in the final-state part alone) and 0.34 eV for Ru (5%; 3 molecules; 0.07 eV in the final-state part alone). In tests on Al, Cu or Ru, a line moved by 0.02 eV on average and 0.07 at most with the holes twice as far apart, at the same coverage (6 holes, in PBEsol); by 0.01 eV on average and 0.02 at most with a finer k-mesh (6 holes, in PBEsol); by 0.04 eV on average and 0.14 at most with a cutoff of 600 eV and exact projectors (6 holes, in r²SCAN). At the top of a tall species the holes' distance moved one by 0.11 eV. No thicker slab of a metal was tested. No shift of a surface species from a free molecule was checked against measurements, and such a one also has the error of the face's vacuum level. The lines are for this coverage, and include the field of the species in the other cells. In three PBEsol tests outside metals, a quarter of the coverage moved a line by 0.14 to 0.37 eV, or 14 to 27% of the species' change to the vacuum level. A line also depends on its structure: bonds 0.02 Å shorter moved one molecule's Hf 4f by 0.22 eV.", "substrate": {"about": "Its own lines are of a hole in a supercell of 96 atoms of the bulk crystal, at the slab's calculated lattice. The scales' crystals have lattices of their own, so even a pure metal's line can differ a little from the one that sets its scale.", "binding_energy_eV": {"Ru 3d5/2": {"r²SCAN": 279.99, "RPBE": 280.0, "PBEsol": 279.99}}, "clean_face's_work_function_eV": {"r²SCAN": 5.05, "RPBE": 4.87, "PBEsol": 5.17}, "work_function_with_the_species_in_r²SCAN_eV": 4.76}, "lines": [{"line": "P 2p3/2", "atom": "P1", "which_is": "P in PCl3, bonded to 3 Cl, and to Ru of the surface", "atoms_like_it_with_itself": 1, "bond_lengths_ang": {"Cl": [2.05, 2.2, 2.21], "surface Ru": [2.13]}, "height_over_the_clean_face's_outermost_heavy_atom_ang": 2.1, "binding_energy_eV": {"r²SCAN": 131.34, "RPBE": 131.24, "PBEsol": 131.31}, "shifts": [{"from": "free PCl3's P bonded to 3 Cl", "eV": {"r²SCAN": -3.47, "RPBE": -3.52, "PBEsol": -3.25}, "initial-state_part_in_r²SCAN_eV": 0.56, "final-state_part_in_r²SCAN_eV": -4.03}], "in_r²SCAN": {"bader_charge_without_and_with_the_hole_e": [1.14, 0.4], "species'_gain_of_bader_electrons_with_the_hole": 1.26, "correction_for_the_hole's_images_already_included_eV": 0.0}}, {"line": "Cl 2p3/2", "atom": "Cl2", "which_is": "Cl in PCl3, bonded to P, and to Ru of the surface", "atoms_like_it_with_itself": 2, "bond_lengths_ang": {"P": [2.21], "surface Ru": [2.51]}, "height_over_the_clean_face's_outermost_heavy_atom_ang": 2.5, "binding_energy_eV": {"r²SCAN": 198.99, "RPBE": 198.97, "PBEsol": 199.0}, "shifts": [{"from": "free PCl3's Cl bonded to P", "eV": {"r²SCAN": -2.36, "RPBE": -2.46, "PBEsol": -2.21}, "initial-state_part_in_r²SCAN_eV": 0.8, "final-state_part_in_r²SCAN_eV": -3.16}], "in_r²SCAN": {"bader_charge_without_and_with_the_hole_e": [-0.45, 0.0], "species'_gain_of_bader_electrons_with_the_hole": 0.77, "correction_for_the_hole's_images_already_included_eV": 0.0}}, {"line": "Cl 2p3/2", "atom": "Cl3", "which_is": "Cl in PCl3, bonded to P", "atoms_like_it_with_itself": 1, "bond_lengths_ang": {"P": [2.05]}, "height_over_the_clean_face's_outermost_heavy_atom_ang": 3.9, "binding_energy_eV": {"r²SCAN": 199.09, "RPBE": 199.04, "PBEsol": 199.04}, "shifts": [{"from": "free PCl3's Cl bonded to P", "eV": {"r²SCAN": -2.25, "RPBE": -2.39, "PBEsol": -2.17}, "initial-state_part_in_r²SCAN_eV": 0.53, "final-state_part_in_r²SCAN_eV": -2.78}], "in_r²SCAN": {"bader_charge_without_and_with_the_hole_e": [-0.52, 0.03], "species'_gain_of_bader_electrons_with_the_hole": 0.83, "correction_for_the_hole's_images_already_included_eV": -0.03}}, {"line": "Ru 3d5/2", "atom": "Ru4", "which_is": "surface Ru bonded to 9 Ru, and to Cl of the species", "atoms_like_it_with_itself": 2, "bond_lengths_ang": {"Ru": "2.58 to 2.80", "species Cl": [2.51]}, "height_over_the_clean_face's_outermost_heavy_atom_ang": 0.0, "binding_energy_eV": {"r²SCAN": 279.73, "RPBE": 279.75, "PBEsol": 279.77}, "shifts": [{"from": "the substrate's own line", "eV": {"r²SCAN": -0.27, "RPBE": -0.25, "PBEsol": -0.22}, "initial-state_part_in_r²SCAN_eV": -0.22, "final-state_part_in_r²SCAN_eV": -0.05}], "in_r²SCAN": {"bader_charge_without_and_with_the_hole_e": [0.08, -0.2], "correction_for_the_hole's_images_already_included_eV": 0.0}}, {"line": "Ru 3d5/2", "atom": "Ru5", "which_is": "surface Ru bonded to 9 Ru, and to P of the species", "atoms_like_it_with_itself": 1, "bond_lengths_ang": {"Ru": "2.67 to 2.77", "species P": [2.13]}, "height_over_the_clean_face's_outermost_heavy_atom_ang": 0.1, "binding_energy_eV": {"r²SCAN": 279.82, "RPBE": 279.81, "PBEsol": 279.79}, "shifts": [{"from": "the substrate's own line", "eV": {"r²SCAN": -0.17, "RPBE": -0.19, "PBEsol": -0.2}, "initial-state_part_in_r²SCAN_eV": -0.29, "final-state_part_in_r²SCAN_eV": 0.12}], "in_r²SCAN": {"bader_charge_without_and_with_the_hole_e": [-0.16, -0.45], "correction_for_the_hole's_images_already_included_eV": 0.0}}], "agreement_of_the_functionals": {"shifts_whose_sign_they_agree_on": 5, "shifts_whose_sign_they_disagree_on": 0, "their_mean_span": "0.16 eV, or 10% of the shifts' mean size"}, "clean_face's_top_atoms'_binding_energies_in_r²SCAN_eV": ["Ru bonded to 9 Ru, 0.0 Å deep: 279.65", "Ru bonded to 12 Ru, 2.0 Å deep: 280.16"], "structure": {"about": "In Å, with z along the outward normal. The atoms with lines are numbered, and the rest of the species and the slab's nearest atoms follow.", "cell_ang": [[10.788, 0.0, 0.0], [-5.394, 9.343, 0.0], [0.0, 0.0, 21.0]], "atoms": ["P1 0.00 0.00 0.00", "Cl2 2.09 -0.61 0.39", "Cl3 -0.81 -0.48 1.82", "Ru4 2.19 -0.35 -2.10", "Ru5 -0.58 -0.33 -2.02", "Cl 0.51 2.11 0.39", "Ru 0.79 2.07 -2.10", "Ru 2.14 -1.88 -4.18", "Ru 3.50 0.46 -4.18", "Ru 0.80 0.46 -4.18", "Ru -0.55 -1.88 -4.20", "Ru -1.90 0.46 -4.20", "Ru 3.50 -2.67 -2.15", "Ru 4.87 -0.32 -2.14", "Ru -1.91 -2.67 -2.13", "Ru -3.26 -0.32 -2.13", "Ru -1.94 2.03 -2.14", "Ru 0.79 -2.69 -2.14", "Ru 3.53 2.04 -2.14", "Ru 4.83 -4.97 -2.15"]}, "run_times": ["the ground state of a slab in VASP, in PBEsol and then RPBE and then r²SCAN (68 atoms): 1,606 s on 16 vCPUs (AMD EPYC).", "a core hole of a slab in VASP, in PBEsol and then RPBE and then r²SCAN, 5 runs (68 atoms): 1,171 to 2,067 s each on 16 vCPUs (AMD EPYC, Intel Xeon)."]}